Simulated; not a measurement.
{"formula": "CuAl3As2Se2", "space_group": "P-4m2", "property": "point defect", "of": {"defect": "N on Se's site"}, "method": {"name": "HSE06 supercell at one k-point, with the atoms held where r²SCAN left them after a search in PBEsol, and corrected for its size", "program": "VASP 6.6.1, with our DFT code for the band gap and the permittivities, and pydefect 0.10.1 for the correction", "known_error": "Only two deep acceptors' levels were checked, which were 0.06 and 0.13 eV deeper than measured; it binds localised holes less deeply than our study in r²SCAN, by up to 2 eV in the widest gaps."}, "notes": ["Charges from +1 to −1 were calculated, in a supercell of 64 atoms whose images lie 11.2 Å apart. There, at one mean-value k-point, away from Γ, VASP relaxed eight defect structures with PBEsol, and then, with r²SCAN, the best at each charge that the defect held. A relaxation stops, often at its first step in the second functional, once it is predicted to gain under 4 meV more in the first or 8 meV in the second, and that gain is counted. One that runs out of steps may have up to 50 meV left. The size correction (after Kumagai and Oba) uses a static permittivity of 9.4 to 9.7 by axis.", "Only the nearest neighbours are listed, so longer bonds may be left out.", "The remaining notes are on the crystal's structure and ground state.", "r²SCAN puts Cu's and Ag's filled d levels too high, so such a compound's gap is typically 0.6 to 1.1 eV too narrow, and can close."], "structure": {"cell": {"a": 3.972, "c": 11.271}, "sites": [["Cu", "1a", 0, 0, 0], ["Al", "1d", 0, 0, 0.5], ["Al", "2f", 0.5, 0.5, 0.2469], ["As", "2g", 0, 0.5, 0.3728], ["Se", "2g", 0, 0.5, 0.8779]], "relaxed_in": "r²SCAN", "starting_structure": "a calculated one, made by putting other elements into a structure from the Materials Project or the Crystallography Open Database and relaxing it with the learned potential PET-OMat"}, "values": {"host_band_gap_eV": 2.03, "stable_charges": [0, -1], "further_charges_may_be_stable": true, "transition_levels": [{"charges": "0/-1", "above_valence_band_eV": 0.46, "below_conduction_band_eV": 1.57}]}, "ground_state": {"method": "r²SCAN", "program": "our DFT code", "energy_above_hull_meV_per_atom": 10, "magnetic_order": "none"}, "notes_on_the_results": {"notes": ["VASP then ran HSE06 on three of the defect's structures and on the perfect cell, with the atoms held. Those are the states that were stable in r²SCAN or might become so, and the hybrid hasn't tested any other charge. The valence-band top is the perfect cell's highest level, moved by r²SCAN's step from its k-point to the true top, and the gap of 2.0 eV is HSE06's by our DFT code.", "As the Fermi level rises through the gap, the defect's charge goes from 0 to −1. (0/−1) lies 0.46 eV above the valence-band top and 1.57 eV below the conduction-band bottom. No positive state was found to be stable in the gap (but no starting structure put a second hole into the first one's distortion).", "Counting from the valence-band top, the study from r²SCAN's energies, in the same gap, has (0/−1) at 0.58 eV. That study's energy at a charge of 0 isn't plain r²SCAN's, whose self-interaction tends to spread a carrier. The trapped hole's energy is taken from its orbital, as calculated in the same structure without that carrier.", "At a charge of −1, it has 2 Al at 1.85 Å and 2 Cu at 1.99 Å, where Se had 2 Cu at 2.42 Å and 2 Al at 2.43 Å, and lies 0.3 Å off the site. At a charge of 0, with one unpaired electron and 67% of the atoms' spin on two Cu and one N, it has 2 Al at 1.89 Å and 2 Cu at 1.95 to 1.98 Å, where Se had 2 Cu at 2.42 Å and 2 Al at 2.43 Å, and lies 0.4 Å off the site, and 2 Cu atoms have moved 0.7 Å towards the defect's site.", "With self-interaction taken out, the study in r²SCAN traps a hole 0.58 eV from the valence-band top, at a charge of 0. Methods can differ by half an eV or more on such a carrier, even on one structure."]}, "run_times": {"this_property": ["Our DFT code, r²SCAN single point (8 atoms, 50 k-points): 8 s on 4 vCPUs (AMD EPYC).", "Our DFT code, HSE06 single point with band energies (8 atoms, 147 k-points, bands at 3 k-points): 88 s on 16 vCPUs (AMD EPYC).", "Our DFT code, r²SCAN single point with band energies (8 atoms, 150 k-points, bands at 4 k-points): 13 s on 4 vCPUs (AMD EPYC).", "Our DFT code, r²SCAN DFPT Γ-point phonons, permittivity and Born charges with their ground state (8 atoms, 128 k-points, further k-points of its own for the field's response): 41 s on 16 vCPUs (AMD EPYC).", "pydefect, finite-size charge corrections, 12 runs: 2 to 4 s each on 4 vCPUs, summing to 31 s.", "Its runs, timed or not, include those on the perfect crystal, and the semilocal search for the defect's structures."]}}